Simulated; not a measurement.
{"formula": "CrTiSbO6", "space_group": "P4_2nm", "property": "orbital make-up of the electronic states", "method": {"name": "r²SCAN+U (U = 1 eV on Cr and 1.4 eV on Ti), with Löwdin's projections of the states", "program": "our DFT code", "known_error": "In our tests on eleven compounds of Cr to Ni, VASP's U, which acts on other orbitals than our DFT code's, gave the d states 1 to 9 points more of the valence edge, in one made the lowest empty state another band's, and moved the d states' centre up by up to 0.4 eV and the anion's p down by up to 0.6 in the five where those were compared, while another choice of orbitals often changes a share by 10 to 60% of itself."}, "notes": ["Our DFT code projects the states on free atoms' orbitals, made orthogonal by Löwdin's method, and our own script averages over energy, so counts and shares are approximate.", "A shell's centre is the mean energy of the middle 80% of its filled states, over all its element's atoms, and its marks are the means around their 10% and 90% points. Its count includes its share of the bonds, so a formally empty shell has one too.", "What a shell has below the lowest energy that is counted, as in the 2s bands of N, O and F, is left out, so its count can be short.", "Energies are from the valence-band top, and states are counted down to −12 eV, or −17 for Sb 5s. A shell may have gaps between its marks, so its centre is a mean and needn't be a level. Weight in a distant band can pull a mark far out, and the centre too.", "The U lowers the filled states of the shell that it acts on and raises the empty ones, so these figures depend on its size.", "The shares of the highest filled and the lowest empty state are means over any states that are degenerate with them. Those within 0.3 eV can differ, since a flatter band nearby can outweigh that state.", "The rest of the states lies in shells that aren't named, such as most elements' outer s, or in no orbital, as between the atoms. Most metals' empty p shells aren't projected on, so their neighbours' counts and shares take in part of that weight.", "These states are calculated without spin–orbit coupling, which would split Sb 5p.", "The remaining notes are on the crystal's structure and ground state.", "In our tests on oxides, the gap in r²SCAN with a U missed measured ones by 0.5 eV on average, and was about as often too wide as too narrow.", "r²SCAN+U can choose the wrong magnetic order, or give one to a crystal that really has none."], "structure": {"cell": {"a": 4.607, "c": 9.083}, "sites": [["Cr", "2a", 0, 0, 0], ["Ti", "2a", 0, 0, 0.3299], ["Sb", "2a", 0, 0, 0.6663], ["O", "4c", 0.1941, 0.1941, 0.4986], ["O", "4c", 0.1945, 0.1945, 0.1693], ["O", "4c", 0.1961, 0.1961, 0.8324]], "relaxed_in": "r²SCAN+U (U = 1 eV on Cr and 1.4 eV on Ti)", "starting_structure": "a calculated one from the Materials Project"}, "values": {"filled_shells": {"Cr 3d": {"electrons_per_atom": 4.0, "centre_eV": -2.13, "lower_mark_eV": -5.2, "upper_mark_eV": -0.2}, "Ti 3d": {"electrons_per_atom": 1.8, "centre_eV": -4.05, "lower_mark_eV": -6.2, "upper_mark_eV": -1.9}, "Sb 5s": {"electrons_per_atom": 0.7, "centre_eV": -8.78, "lower_mark_eV": -9.0, "upper_mark_eV": -6.0}, "Sb 5p": {"electrons_per_atom": 1.0, "centre_eV": -5.58, "lower_mark_eV": -6.5, "upper_mark_eV": -3.2}, "O 2p": {"electrons_per_atom": 5.0, "centre_eV": -3.33, "lower_mark_eV": -6.1, "upper_mark_eV": -1.3}}, "shares_within_0.3_eV_of_the_valence_band_top_percent": {"Cr 3d": 53, "O 2p": 42, "Ti 3d": 2, "the rest": 3}, "shares_within_0.3_eV_of_the_conduction_band_bottom_percent": {"Ti 3d": 72, "O 2p": 9, "Sb 5s": 9, "Cr 3d": 7, "Sb 5p": 1, "the rest": 2}, "shares_of_the_highest_filled_state_percent": {"Cr 3d": 51, "O 2p": 45, "Ti 3d": 2, "the rest": 3}, "shares_of_the_lowest_empty_state_percent": {"Ti 3d": 71, "Sb 5s": 11, "O 2p": 9, "Cr 3d": 7, "the rest": 2}}, "ground_state": {"method": "r²SCAN+U", "program": "our DFT code", "energy_above_hull_meV_per_atom": 2, "magnetic_order": "antiferromagnetic"}, "run_times": {"this_property": ["Our DFT code, r²SCAN+U single point with density of states (36 atoms, 4×4×4 k-mesh, 9×9×9 k-mesh for the density of states, spin-polarised): 96 s on 16 vCPUs (AMD EPYC)."]}}